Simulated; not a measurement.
{"formula": "YbNi4Au", "space_group": "F-43m", "property": "orbital make-up of the electronic states", "method": {"name": "r²SCAN, with Löwdin's projections of the states", "program": "our DFT code", "known_error": "In our tests on 61 crystals, our DFT code and VASP agreed within 0.05 eV on a centre and 1 point on a share nine times in ten, but another choice of orbitals often changes a share by 10 to 60% of itself, and typically moves a centre by 0.1 eV, or by 0.3 for an early metal's d and 0.7 for a metal's p."}, "notes": ["Our DFT code projects the states on free atoms' orbitals, made orthogonal by Löwdin's method, and our own script averages over energy, so counts and shares are approximate.", "A shell's centre is the mean energy of the middle 80% of its filled states, over all its element's atoms, and its marks are the means around their 10% and 90% points. Its count includes its share of the bonds, so a formally empty shell has one too.", "Energies are from the Fermi level, and states are counted down to −12 eV, or −17 for Yb 5d. A shell may have gaps between its marks, so its centre is a mean and needn't be a level. Weight in a distant band can pull a mark far out, and the centre too.", "Densities of states are of both spins, and are converged to about 5%, except beside narrow peaks and in dips. Those at the Fermi level are averaged over about 0.1 eV, so beside a steep edge they take in its tail.", "The rest of the states lies in shells that aren't named, such as most elements' outer s, or in no orbital, as between the atoms. Most metals' empty p shells aren't projected on, so their neighbours' counts and shares take in part of that weight.", "The d shell of Yb is wide enough to take in part of the neighbours' states, so its weight in the filled states and at the Fermi level can be too high.", "These states are calculated without spin–orbit coupling, which would split Au 5d and Yb 4f.", "The remaining notes are on the crystal's structure and ground state.", "r²SCAN binds trivalent Yb too weakly, by about 0.6 eV for each Yb atom beyond its usual error, and divalent YbCl₂ by 0.4, in our tests against measurement. It also puts Yb's filled 4f levels too high, which narrows the gap of a compound of divalent Yb or closes it.", "r²SCAN can give a metal moments that are too large, or that the real one lacks, and can choose the wrong order."], "caution": "The crystal's structure or ground state is in some doubt; see the notes after the results.", "structure": {"cell": {"a": 6.89}, "sites": [["Yb", "4a", 0, 0, 0], ["Ni", "16e", 0.6244, 0.6244, 0.6244], ["Au", "4c", 0.25, 0.25, 0.25]], "relaxed_in": "r²SCAN", "starting_structure": "a calculated one from the Materials Project"}, "values": {"filled_shells": {"Yb 5d": {"electrons_per_atom": 2.7, "centre_eV": -3.18, "lower_mark_eV": -5.9, "upper_mark_eV": -0.7}, "Yb 4f": {"electrons_per_atom": 13.4, "centre_eV": -1.17, "lower_mark_eV": -1.7, "upper_mark_eV": -0.5}, "Ni 3d": {"electrons_per_atom": 8.8, "centre_eV": -1.67, "lower_mark_eV": -3.4, "upper_mark_eV": -0.4}, "Au 5d": {"electrons_per_atom": 9.6, "centre_eV": -4.7, "lower_mark_eV": -5.5, "upper_mark_eV": -2.2}}, "states_at_the_fermi_level_per_eV_per_atom": 1.56, "mean_states_per_eV_per_atom_in_ranges_from_the_fermi_level": {"−1.5 to 0 eV": 3.38, "−0.3 to 0 eV": 1.46, "0 to 0.3 eV": 0.98, "0 to 1.5 eV": 0.55}, "shares_at_the_fermi_level_percent": {"Ni 3d": 46, "Yb 4f": 43, "Yb 5d": 5, "Au 5d": 1, "the rest": 5}, "states_at_the_fermi_level_per_eV_per_atom_of_its_element": {"Yb 5d": 0.48, "Yb 4f": 4.0, "Ni 3d": 1.07, "Au 5d": 0.1}}, "ground_state": {"method": "r²SCAN", "program": "our DFT code", "energy_above_hull_meV_per_atom": 67, "magnetic_order": "ferromagnetic", "kind_of_order_is_decided_in_this_method": false}, "notes_on_the_results": {"notes": ["Within 1.5 eV of the Fermi level the density of states, per eV and atom and averaged over about 0.1 eV, is highest (5.88) at −1.30 eV. It stays above half of that from −1.53 to −0.68 eV, which reaches beyond those 1.5 eV. Within 1.5 eV of the Fermi level it is lowest (0.38) at +0.90 eV.", "The remaining notes are on the crystal's structure and ground state.", "The magnetic order is undecided, since the lowest states are too close to rank with confidence.", "Spin–orbit coupling takes the ground state's density of states at the Fermi level from 1.56 to 1.98 per eV per atom. So large a change may come from a sharp peak, and is then unreliable."]}, "run_times": {"this_property": ["Our DFT code, r²SCAN single point with density of states (6 atoms, 9×9×9 k-mesh, 17×17×17 k-mesh for the density of states, spin-polarised): 2.0 min on 4 vCPUs (AMD EPYC)."]}}